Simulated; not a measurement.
{"formula": "Ni5Pt2Cu2", "space_group": "C2/m", "property": "magnetocrystalline anisotropy and orbital moments", "method": {"name": "r²SCAN with spin–orbit coupling, in the projected form, by second variation, summed by tetrahedra, without the spins' canting", "program": "dft", "known_error": "On 20 ferromagnetic metals in our tests, given their measured structures and orders, it had the measured easy direction for 16 and the anisotropy constant within a factor of two for 10, but another order can reverse its sign. r²SCAN has no unique form for spins that can tilt. On 60 random magnets with small cells, in the DFT code but with smearing, older PAW data and coarser k-meshes, the spin–orbit part in its multicollinear form, which we trust less, differed from the projected form's by a median of 21%, and had the other sign for 6."}, "notes": ["The anisotropy field is 2K/M, the magnetic hardness is √(K/μ₀M²), and the bound on the energy product is for a coercivity as large as that field.", "With so heavy an element, second variation can be a third off a self-consistent result.", "The anisotropy is for 0 K, and includes the dipolar energy. We haven't tested the orbital moments against measurements.", "An element's sites are numbered as they come in the structure.", "The remaining notes are on the crystal's structure and ground state.", "r²SCAN can give a metal moments that are too large, or that the real one lacks, and can choose the wrong order."], "structure": {"cell": {"a": 10.873, "b": 3.606, "c": 5.782, "beta": 108.76}, "sites": [["Ni", "2a", 0, 0, 0], ["Ni", "4i", 0.2233, 0, 0.3246], ["Ni", "4i", 0.3287, 0, 1.0002], ["Pt", "4i", 0.4414, 0, 0.6744], ["Cu", "4i", 0.1164, 0, 0.6749]], "relaxed_in": "r²SCAN", "starting_structure": "a calculated one from the Alexandria database"}, "values": {"anisotropy_constant_MJ_per_m3": 0.66, "anisotropy_energy_meV_per_magnetic_atom": 0.089, "easy_axis": "[0.62 0 1]", "hard_axis": "b", "direction_is_clear_of_the_k_point_error": true, "anisotropy_field_T": 3.5, "magnetic_hardness_parameter": 1.94, "bound_on_the_energy_product_kJ_per_m3": 44, "spin_magnetisation_T": 0.47, "orbital_moments_μB": {"spins along [0.62 0 1]": {"Ni1": 0.021, "Ni2": 0.059, "Ni3": 0.046, "Pt": 0.086, "Cu": -0.004}, "spins along [−0.40 0 1]": {"Ni1": -0.001, "Ni2": 0.015, "Ni3": 0.062, "Pt": 0.107, "Cu": -0.001}}}, "ground_state": {"method": "r²SCAN", "program": "dft", "energy_above_hull_meV_per_atom": 52, "magnetic_order": "ferromagnetic"}, "notes_on_the_results": {"notes": ["Spin–orbit coupling is added to the collinear state by second variation. In r²SCAN the spin moments within atomic spheres are Ni1 0.83, Ni2 0.84, Ni3 0.80, Pt 0.27, Cu 0.04 μB.", "The easiest direction is [0.62 0 1]. Spins along [−0.40 0 1] cost 0.089 meV per magnetic atom more, and along b, the hardest, 0.129. The barrier between the first two is K = 0.66 MJ/m³, to within about 0.20 from the k-points and how they are summed.", "In meV per magnetic atom, the energy along [−0.40 0 1] less that along [0.62 0 1] is made of +0.142 from spin–orbit coupling in second variation with smearing, −0.053 from removing the smearing and +0.000 from the dipolar fields between the atoms (without a sample's shape). Half the change in each element's spin–orbit energy is Ni +0.044, Pt +0.119, Cu −0.014. That splits what two elements cause together equally between them, and would add up to the first part if second order were exact.", "Orbital moments are means over a site's atoms, projected on orthogonalised (Löwdin) atomic orbitals, in second variation, and positive where parallel to the atom's spin.", "The dipolar part is summed over the spin density of the run without spin–orbit coupling. It leaves out each atom's field on itself, taking an atom to be all the points that lie nearest to it.", "In its projected form, r²SCAN sees the spin density only along the direction that is being tested, so a tilt of the spins away from that direction has no exchange field. Symmetry lets the spins cant when they lie along some of these directions. The projected form leaves out the energy of that canting, which can exceed the whole anisotropy, and reverse its sign.", "The finest k-mesh has 11,340 points. The directions' energies are summed on it by tetrahedra, which have no smearing but converge more slowly with the k-mesh. The density, the spin and orbital moments and the elements' shares have a Gaussian smearing of 0.1 eV. The PAW data and the cutoff, of 627 eV, are the defaults of the DFT code."]}, "run_times": {"this_property": ["r²SCAN single point (9 atoms, 420 k-points, spin-polarised): 30 s on 8 vCPUs (Intel Xeon).", "NumPy and SciPy, dipolar sum over the spin density: 3 s on 8 vCPUs (Intel Xeon).", "r²SCAN single point with force-theorem magnetic anisotropy, continued from the converged state, 2 runs (9 atoms, 420 k-points, spin-polarised): 4.3 min (3,360-point k-mesh for the non-self-consistent bands) and 13 min (11,340-point k-mesh for the non-self-consistent bands) on 8 vCPUs (Intel Xeon).", "Together these used 2.3 vCPU-hours."]}}